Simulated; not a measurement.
{"formula": "Y2Rh3PtGe4", "space_group": "P-4m2", "property": "plasma frequency and Fermi velocity", "method": {"name": "r²SCAN", "program": "The DFT code and BoltzTraP2 26.3.1", "known_error": "In our tests on 28 metals, its plasma frequencies missed the measured ones by 13% in the median and were mostly too high, most of all in the magnets Fe and FeSn, at 1.7 and 2.6 times the measured."}, "notes": ["BoltzTraP2 interpolated the bands from 288 irreducible k-points. The sums over the Fermi surface are at 300 K, without spin–orbit coupling. The plasma frequency is Drude's, unscreened. All electrons are taken to have one mean free path λ, which isn't calculated. Correlations that make electrons heavier are left out."], "values": {"plasma_frequency_eV": 4.02, "rms_fermi_velocity_1e5_m_per_s": 5.48, "resistivity_times_mean_free_path_1e-16_ohm_m2": 17.3, "lowest_plasma_frequency_eV": 2.36, "highest_plasma_frequency_eV": 4.63, "resistivity_times_mean_free_path_along_best_axis_1e-16_ohm_m2": 12.9, "resistivity_times_mean_free_path_along_worst_axis_1e-16_ohm_m2": 51.6}, "structure": {"cell": {"a": 4.159, "c": 10.208}, "sites": [["Y", "2g", 0, 0.5, 0.2582], ["Rh", "1a", 0, 0, 0], ["Rh", "2g", 0, 0.5, 0.6281], ["Pt", "1b", 0.5, 0.5, 0], ["Ge", "1c", 0.5, 0.5, 0.5], ["Ge", "1d", 0, 0, 0.5], ["Ge", "2g", 0, 0.5, 0.8618]], "relaxed_in": "r²SCAN", "starting_structure": "a calculated one from the Alexandria database"}, "ground_state": {"method": "r²SCAN", "program": "dft", "energy_above_hull_meV_per_atom": 51, "magnetic_order": "none"}, "notes_on_the_results": {"notes": ["The plasma frequency is 4.63 eV in the ab plane and 2.36 along c, with a root mean square of 4.02. On their own k-mesh, these sums have 0.36 states per eV and atom at the Fermi level.", "The resistivity times λ is 12.9 × 10⁻¹⁶ Ω m² in the ab plane and 51.6 along c, with a harmonic mean of 17.3."]}, "run_times": {"this_property": ["r²SCAN single point with band energies (10 atoms, 256 k-points, bands at 50 k-points): 15 s on 4 vCPUs (AMD EPYC).", "r²SCAN single point with band energies, 4 runs (10 atoms, 256 k-points): from 13 s (bands at 126 k-points) to 29 s (bands at 320 k-points) on 16 vCPUs (AMD EPYC), summing to 91 s.", "BoltzTraP2, band interpolation and Boltzmann transport, 3 runs (10 atoms, 8 bands): from 3 s (50 irreducible k-points) to 5 s (288 irreducible k-points) on 4 vCPUs (Intel Xeon), summing to 12 s.", "Together these used 26 vCPU-minutes."]}}